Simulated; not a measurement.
{"subject": "A step of wet etching: the Ge–H bond of GeH₃–H, attacked in water by H₂O₂ with HCl, as an oxidant, with 3 further water molecules", "context": "The molecule can be a dissolved product of etching. The etchant is met in the SC-2 clean. Clusters and etchants are crossed systematically, so this needn't be a workable etch, and one step's rate isn't a film's etch rate.", "cluster_smiles": "[GeH3:1][H:2]", "etchant_smiles": "[OH:3][OH:4].Cl", "numbered_atoms": "1 is the centre, 2 leaves it, and 3 or an atom like it attacks, and parts from 4. Protons on N, O, S and halogens are free to move, so the names are of the starting forms.", "total_charge": 0, "method": {"search": "A learned potential (OrbMol-v2), with a correction for the solvent that we fitted to DFT, searched at random for the complexes, intermediates and saddles, with protons passing directly or by way of the other molecules. It kept only paths on which the named etchant breaks the named bond, though a water may bind the centre too, and which leave the cluster's other bonds whole. So an attack by another of the molecules, on another bond or on a capping group may be faster. Most of that search ran on a quicker network that we taught to copy the potential, which then refined the lowest. All structures are closed shells, so no path by way of radicals, or of the solid's own electrons and holes, was searched.", "structures_and_vibrations": "B3LYP-D4 in PySCF, in a C-PCM continuum of water with SMD's radii (but at least 2 Å for metals), then converged the lowest candidates, followed each saddle downhill to both its ends by relaxations in short steps, and gave the vibrations, by differences of its forces. Its basis is def2-SVP on H to F, and def2-TZVP on heavier atoms without the main groups' f functions, with diffuse functions on N, chalcogens and halogens. Every structure, vibration and energy here is from DFT or beyond. ", "energies": "Final energies are single points by PySCF, in the def2-TZVPD basis with density fitting, in SMD's continuum of water at 25 °C, with SMD18's radii for Br and I and at least 2 Å for each metal. Elements past Kr have def2's scalar-relativistic core potentials, and there is no other relativity, no spin–orbit coupling and no counterpoise correction. The second continuum is C-PCM, with 1.2 times the van der Waals radii (1.32 Å for H, and at least 2.4 Å for metals) and no surface tensions. The values in a vacuum are on the same structures. There most ions with two or more negative charges don't bind their last electrons, which only the basis holds in. CCSD(T) is a composite estimate of its basis limit in a vacuum, with ωB97M-V's solvation energy added: Hartree–Fock in quadruple zeta, MP2's correlation extrapolated from triple and quadruple zeta (both by PySCF), and Psi4's DLPNO-CCSD(T) less its local MP2 in triple zeta, with its normal cut-offs, but for a tight one on pairs and looser ones on triples. The bases are jun-cc-pV(n+d)Z for H, B to F and Al to Cl, cc-pwCVnZ for the d block, and aug-cc-pwCVnZ less its highest diffuse shell for the heavier p block, with core potentials from Cu on. The d block's outer cores and the heavier p block's d shells are correlated, and other cores are frozen. On 14 small reactions of ours, the local approximation was 0.014 eV (0.6% of their mean size) from canonical CCSD(T) on average, and at most 0.04 eV (3%), and bound every complex a little too weakly.", "charges_and_bond_orders": "Charges, Wiberg's bond orders (both in intrinsic atomic orbitals) and frontier levels are ωB97M-V's in SMD. Atoms are numbered by their lines in that point's own structure, and angles are in degrees.", "free_energies": "A free energy adds to each method's energy the zero-point and thermal terms of a rigid rotor and harmonic oscillator, with Grimme's free-rotor entropy for soft modes, at 1 mol/L. Each state is the lowest arrangement that was found for it, with no symmetry number or entropy of conformers, so values are for one bond. Changes of conformer and of hydrogen bonds, the moves of protons away from an intermediate's centre or within the reactants' and products' complexes, and a metal's uptake of water are all taken to be fast.", "barriers_and_rates": "The barrier is the largest rise in free energy along the path, from the separate reactants, their complex, or any intermediate that is reached before that rise's top. B3LYP-D4, with estimated thermal terms, judges which minima off the path are so reached. But where such a minimum seemed deep enough to raise the barrier, and its way in lay within about 30 kJ/mol of that top, ωB97M-V at 25 °C settles it for all methods. Every method's barrier is along the path that is lowest by ωB97M-V, which needn't be its own lowest. Rates are Eyring's, with no tunnelling or recrossing. The continuum is that of pure water at 25 °C at every temperature, which is a rough stand-in for a hot or concentrated bath, and its own entropy is counted in the energy. Bringing molecules together costs a gas's entropy here, so a barrier from the separate reactants probably grows too fast with temperature, by roughly 15 kJ/mol in 100 K, and these rates give no reliable activation energy."}, "known_errors": "These calculations missed their check against measurements, in every method. On 31 measured rates of molecules in water, ωB97M-V's barriers are 13 kJ/mol (17%) off on average, which is over a hundredfold in rate. It orders 49 of 53 clearly different pairs of molecules' rates rightly, but its differences are about as far off as the measured ones are large. Against 19 etch rates of Si, Ge and their compounds, each taken as one site's barrier, it's 27 kJ/mol (30%) off, and orders only 16 of 21 clear pairs rightly, so it doesn't predict selectivities. Its 22 activation energies are 30 kJ/mol (51%) too low on average. No molecule tested an oxidation, fluoride's attack on Si, or any bond of Si or Ge but Si–O, and nothing tested HfO₂, ZrO₂, a low-k film or any III–V compound but AlN. For bonds of Ge, ωB97M-V rightly makes SiGe slower than Si in TMAH, but with a barrier 40 kJ/mol (46%) too high. That of Ge in H₂O₂ is 57 (83%) too high, which wrongly makes it slower than Si there, though it really etches far faster. In our oxidations by peroxides, ωB97M-V is on average 14 kJ/mol (about 12% of the barrier) above CCSD(T) at 100 highest saddles whose O–O is over 1.7 Å, by up to 49, but on average level with it at 292 shorter ones. So a barrier with a long O–O is probably too high, and its choice between two mechanisms with unlike O–O lengths is unreliable. The products' complex is the lowest oxidised form that was found, which may lie further steps beyond the last saddle. In our own tests, three new searches in place of the one, with an earlier and less thorough way of following them up, moved 102 barriers by 4 kJ/mol (6%) on average, 13 of them by over 10, and by at most 26. Converging and vibrating the structures again in a triple-zeta basis on every atom moved 21 smaller cases' barriers by 1.2 kJ/mol (1.4%) on average, and by at most 4. The forces leave out the grid's response. Adding it, on a finer grid, moved 34 structures' free energies by 0.3 kJ/mol on average (0.4% of a typical barrier), and by at most 3.", "separate_reactants": {"about": "The zero of every level is the cluster alone at 1 mol/L, and the etchant together with its waters at 1 mol/L, each in the continuum. That leaves out the coming together of Cl⁻, H₃O⁺ and H₂O₂ from a dilute bath, whose free energy is +42 kJ/mol by ωB97M-V at 1 mol/L, from three waters round each.", "cluster": {"centre": "Ge1", "centre's_charge": 0.4, "centre's_neighbours": [{"atoms": "Ge1–H2", "group": "H, which leaves", "length_ang": 1.539, "bond_order": 0.97, "charge": -0.1}, {"atoms": "Ge1–H3", "group": "H", "length_ang": 1.539, "bond_order": 0.97, "charge": -0.1, "angle_from_the_leaving_atom": 110}, {"atoms": "Ge1–H4", "group": "H", "length_ang": 1.539, "bond_order": 0.97, "charge": -0.1, "angle_from_the_leaving_atom": 109}, {"atoms": "Ge1–H5", "group": "H", "length_ang": 1.539, "bond_order": 0.97, "charge": -0.1, "angle_from_the_leaving_atom": 109}], "highest_filled_eV": -11.562, "lowest_empty_eV": 1.465}, "etchant_with_its_waters": {"molecules": "H₂O₂ + Cl⁻ + H₃O⁺ + 2 H₂O", "highest_filled_eV": -9.955}}, "mechanism": "oxidation in one step", "lowest_path_found": [{"point": "the reactants' complex", "molecules": "H₂O₂ + GeH₄ + Cl⁻ + H₃O⁺ + 2 H₂O", "free_energy_at_25_C_kJ_per_mol": {"ωB97M-V": 23.3, "PBE0-D3(BJ)": 21.0, "r²SCAN-D4": 23.4, "LC-ωPBE-D3(BJ)": 23.3, "CCSD(T)": 23.7, "ωB97M-V in C-PCM": 33.4}, "energy_without_thermal_terms_by_ωB97M-V_kJ_per_mol": -13.3, "centre": "Ge1", "centre's_charge": 0.4, "centre's_neighbours": [{"atoms": "Ge1–H2", "group": "H, which leaves", "length_ang": 1.538, "bond_order": 0.98, "charge": -0.09}, {"atoms": "Ge1–H9", "group": "H", "length_ang": 1.537, "bond_order": 0.97, "charge": -0.1, "angle_from_the_leaving_atom": 110}, {"atoms": "Ge1–H10", "group": "H", "length_ang": 1.542, "bond_order": 0.96, "charge": -0.11, "angle_from_the_leaving_atom": 109}, {"atoms": "Ge1–H11", "group": "H", "length_ang": 1.539, "bond_order": 0.97, "charge": -0.1, "angle_from_the_leaving_atom": 110}], "imaginary_modes_counted_as_real_per_cm": ["55i", "5i"]}, {"point": "saddle 1", "what": "Between the two ends of its descents, Ge1–O3 forms, H2–O3 forms, Ge1–H2 breaks and O3–O4 breaks.", "unstable_mode_per_cm": "820i", "that_mode_mostly_changes": ["H2–O3", "Ge1–H2", "O3–O4"], "free_energy_at_25_C_kJ_per_mol": {"ωB97M-V": 133.0, "PBE0-D3(BJ)": 109.4, "r²SCAN-D4": 77.5, "LC-ωPBE-D3(BJ)": 153.7, "CCSD(T)": 120.5, "ωB97M-V in C-PCM": 135.0}, "energy_without_thermal_terms_by_ωB97M-V_kJ_per_mol": 101.5, "centre": "Ge1", "centre's_charge": 0.49, "centre's_neighbours": [{"atoms": "Ge1–H2", "group": "H, which leaves", "length_ang": 1.624, "bond_order": 0.68, "charge": -0.01}, {"atoms": "Ge1–O3", "group": "OH(O)", "length_ang": 2.999, "bond_order": 0.12, "charge": -0.4, "hydrogen_bonds_accepted": 0, "angle_from_the_leaving_atom": 9}, {"atoms": "Ge1–H9", "group": "H", "length_ang": 1.534, "bond_order": 0.97, "charge": -0.08, "angle_from_the_leaving_atom": 106}, {"atoms": "Ge1–H10", "group": "H", "length_ang": 1.534, "bond_order": 0.97, "charge": -0.08, "angle_from_the_leaving_atom": 107}, {"atoms": "Ge1–H11", "group": "H", "length_ang": 1.536, "bond_order": 0.97, "charge": -0.07, "angle_from_the_leaving_atom": 105}], "other_changing_bonds": [{"atoms": "H2–O3", "length_ang": 1.421, "bond_order": 0.26}, {"atoms": "O3–O4", "length_ang": 1.715, "bond_order": 0.67}]}, {"point": "the products' complex", "molecules": "GeH₄O + Cl⁻ + H₃O⁺ + 3 H₂O", "free_energy_at_25_C_kJ_per_mol": {"ωB97M-V": -359.4, "PBE0-D3(BJ)": -359.7, "r²SCAN-D4": -358.3, "LC-ωPBE-D3(BJ)": -361.8, "CCSD(T)": -368.6, "ωB97M-V in C-PCM": -356.9}, "energy_without_thermal_terms_by_ωB97M-V_kJ_per_mol": -405.0, "centre": "Ge1", "centre's_charge": 0.82, "centre's_neighbours": [{"atoms": "Ge1–H2", "group": "H(O), which leaves", "length_ang": 2.399, "bond_order": 0, "charge": 0.36}, {"atoms": "Ge1–O4", "group": "OH", "length_ang": 1.841, "bond_order": 0.7, "charge": -0.82, "hydrogen_bonds_accepted": 1}, {"atoms": "Ge1–H9", "group": "H", "length_ang": 1.535, "bond_order": 0.95, "charge": -0.1}, {"atoms": "Ge1–H10", "group": "H", "length_ang": 1.535, "bond_order": 0.94, "charge": -0.11}, {"atoms": "Ge1–H11", "group": "H", "length_ang": 1.532, "bond_order": 0.96, "charge": -0.09}]}], "barrier": {"at_25_C_kJ_per_mol": {"ωB97M-V": 133.0, "PBE0-D3(BJ)": 109.4, "r²SCAN-D4": 77.5, "LC-ωPBE-D3(BJ)": 153.7, "CCSD(T)": 120.5, "ωB97M-V in C-PCM": 135.0}, "range_over_the_methods_kJ_per_mol": 76.2, "that_range_as_percent_of_ωB97M-V's_barrier": 57, "by_ωB97M-V_it_runs": "from the separate reactants to saddle 1", "its_parts_by_ωB97M-V_kJ_per_mol": {"energy_in_a_vacuum": 92.8, "the_continuum": 8.7, "zero_point_energy": -6.3, "thermal_enthalpy": 2.4, "minus_T_times_entropy": 35.3}, "the_same_rise_by_the_structures'_B3LYP-D4_kJ_per_mol": 100.4}, "rates": [{"celsius": 25, "barrier_by_ωB97M-V_kJ_per_mol": 133.0, "log10_of_the_rate_per_second_with_1_mol_per_L_of_etchant_with_its_parts_together": {"ωB97M-V": -10.5, "PBE0-D3(BJ)": -6.4, "r²SCAN-D4": -0.8, "LC-ωPBE-D3(BJ)": -14.1, "CCSD(T)": -8.3, "ωB97M-V in C-PCM": -10.9}}, {"celsius": 80, "barrier_by_ωB97M-V_kJ_per_mol": 140.0, "log10_of_the_rate_per_second_with_1_mol_per_L_of_etchant_with_its_parts_together": {"ωB97M-V": -7.8, "PBE0-D3(BJ)": -4.4, "r²SCAN-D4": 0.4, "LC-ωPBE-D3(BJ)": -10.9, "CCSD(T)": -6.0, "ωB97M-V in C-PCM": -8.1}}], "net_reaction": {"about": "That bond's reaction with the neutral reagent, between separate molecules in the continuum with no explicit water, each at 1 mol/L but for water, which is pure. The path's own products may differ from these, as by taking up water. Against eight measured equilibria, ωB97M-V's net reactions are 28 kJ/mol (109%) too favourable for the four in which HF replaces a borate's OH, and 6 (47%) off on average for the rest.", "smiles": "OO + [GeH4] >> O + [OH][GeH3]", "free_energy_at_25_C_kJ_per_mol": {"ωB97M-V": -356.0, "PBE0-D3(BJ)": -351.0, "r²SCAN-D4": -351.1, "LC-ωPBE-D3(BJ)": -356.7, "CCSD(T)": -365.7, "ωB97M-V in C-PCM": -348.2}, "energy_without_thermal_terms_by_ωB97M-V_kJ_per_mol": -372.4}, "starts_in_the_search": 8927, "doubts": ["Some of these results are doubtful; see the notes after them."], "series": ["Ge–H, with H or SiH₃ on the centre, in which what changes is the number of SiH₃ groups on the centre", "Ge–H, with H or GeH₃ on the centre, in which what changes is the number of GeH₃ groups on the centre", "GeH₃–H with each etchant"], "structures_ang": {"the separate cluster": ["Ge 0.000 0.000 -0.001", "H 1.130 0.026 -1.045", "H -1.244 -0.674 -0.605", "H -0.348 1.440 0.415", "H 0.462 -0.792 1.236"], "the reactants' complex": ["Ge 1.531 2.865 0.188", "H 2.087 4.296 0.106", "O -1.699 0.907 -0.387", "O -2.464 0.219 0.614", "Cl -0.778 -1.911 2.086", "O 1.711 -1.028 0.407", "O 0.025 -0.775 -1.486", "O -1.087 -2.989 -0.859", "H 1.449 2.251 -1.219", "H 0.121 2.906 0.810", "H 2.445 2.003 1.077", "H -1.256 1.627 0.106", "H -1.824 -0.431 1.020", "H 2.107 -0.202 0.730", "H 1.038 -1.281 1.087", "H 0.790 -0.806 -0.790", "H -0.456 -1.680 -1.358", "H -0.620 -0.088 -1.129", "H -2.019 -3.072 -1.118", "H -1.100 -2.810 0.113"], "saddle 1": ["Ge 3.415 0.637 0.154", "H 2.210 -0.430 0.367", "O 0.898 -0.976 0.401", "O -0.602 -1.801 0.504", "Cl -3.152 1.126 -0.795", "O -1.712 -1.466 -1.789", "O -0.036 1.287 -0.524", "O -2.162 -0.250 1.836", "H 3.558 0.831 -1.360", "H 2.994 1.921 0.879", "H 4.644 -0.029 0.790", "H 0.506 -0.093 0.053", "H -1.174 -1.180 1.096", "H -1.020 1.306 -0.609", "H -1.086 -1.228 -2.492", "H -0.989 -1.700 -0.446", "H -2.222 -0.638 -1.606", "H 0.182 2.013 0.081", "H -1.693 0.409 2.373", "H -2.558 0.261 1.087"], "the products' complex": ["Ge 1.597 1.728 -1.481", "H 1.558 -0.436 -0.446", "O -0.049 -1.998 2.099", "O 1.746 0.485 -0.132", "Cl 0.876 -2.428 -0.854", "O -2.088 1.028 0.499", "O -1.762 -0.815 -1.450", "O 0.077 0.563 1.773", "H 2.674 1.385 -2.519", "H 0.176 1.625 -2.054", "H 1.856 3.052 -0.756", "H 0.602 -2.364 2.718", "H 0.269 -2.261 1.199", "H -2.485 -1.460 -1.483", "H -2.012 0.373 -0.247", "H -2.080 1.903 0.079", "H 0.794 0.602 1.021", "H -0.952 -1.350 -1.272", "H -0.812 0.798 1.302", "H 0.016 -0.430 2.005"]}, "notes_on_the_results": {"doubts": ["The structures' own method gives a barrier 33 kJ/mol lower, so ωB97M-V's own saddle may lie elsewhere."]}, "run_times": ["search by a learned potential (OrbMol-v2) plus a model of solvation, 2 runs (15 to 20 atoms): 351 to 992 s each on 16 vCPUs (AMD EPYC).", "convergence of saddles, with the descents to their ends, by B3LYP-D4 in C-PCM water, in PySCF (20 atoms): 556 s on 8 vCPUs (AMD EPYC).", "relaxation of the lowest candidates by B3LYP-D4 in C-PCM water, in PySCF, 4 runs (20 atoms): 64 to 347 s each on 8 vCPUs (AMD EPYC, Intel Xeon).", "vibrations by B3LYP-D4 in C-PCM water, in PySCF, 3 runs (20 atoms): 280 to 366 s each on 16 vCPUs (AMD EPYC, Intel Xeon).", "def2-TZVPD single points in PySCF, in four functionals in SMD water, and in ωB97M-V also in C-PCM and a vacuum, 10 runs (3 to 20 atoms): 18 to 450 s each on 4 vCPUs (AMD EPYC).", "search by a learned potential (OrbMol-v2) plus a model of solvation, 4 runs (3 to 6 atoms): 10 to 60 s each on 4 vCPUs (AMD EPYC).", "relaxation of the lowest candidates by B3LYP-D4 in C-PCM water, in PySCF, 5 runs (3 to 15 atoms): 17 to 183 s each on 4 vCPUs (AMD EPYC).", "vibrations by B3LYP-D4 in C-PCM water, in PySCF, 5 runs (3 to 15 atoms): 7 to 344 s each on 4 vCPUs (AMD EPYC)."]}